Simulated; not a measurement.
{"formula": "Ca4CoNi2C5", "space_group": "C2/m", "property": "band gap and magnetic moments under pressure", "method": {"name": "r²SCAN, from cells of slightly less and more volume with the shape and atoms relaxed, at 0 K", "program": "dft", "known_error": "In our tests of r²SCAN on nine mostly stiff crystals without moments, the gap's dE/d ln V was on average 1.0 eV from the measured one and its dE/dP 7 meV per GPa, though a soft crystal's error per GPa can be many times that, and those tests say nothing of a magnet's slopes."}, "notes": ["The remaining notes are on the crystal's structure and ground state.", "r²SCAN puts the magnetic metals Cr, Fe and Co too low in energy beside many of their compounds, so one that has been made can seem unstable, most of all where that element is among its competing phases.", "In an intermetallic compound, boride, carbide or silicide of a transition metal, the gap in r²SCAN can be too wide as well as too narrow.", "r²SCAN can choose the wrong magnetic order, or give one to a crystal that really has none."], "caution": "Some of these results are doubtful; see the notes after them.", "structure": {"cell": {"a": 11.069, "b": 3.768, "c": 9.736, "beta": 112.78}, "sites": [["Ca", "4i", 0.0999, 0, 0.3977], ["Ca", "4i", 0.2542, 0, 0.8361], ["Co", "2a", 0, 0, 0], ["Ni", "4i", 0.4581, 0, 0.1632], ["C", "2b", 0, 0.5, 0], ["C", "4i", 0.3269, 0, 0.3883], ["C", "4i", 0.3977, 0, 0.3094]], "relaxed_in": "r²SCAN", "starting_structure": "a calculated one, made by putting other elements into a structure from the Materials Project or the Crystallography Open Database and relaxing it with the learned potential PET-OMat"}, "values": {"gap_slope_with_pressure_meV_per_GPa": 21.7, "gap_slope_with_log_volume_eV": -1.77, "least_direct_gap_slope_with_log_volume_eV": null, "log_moment_slope_with_log_volume": 1.52, "hydrostatic_bulk_modulus_GPa": 81.7}, "ground_state": {"method": "r²SCAN", "program": "dft", "energy_above_hull_meV_per_atom": 12, "band_gap_eV": 0.33, "magnetic_order": "antiferromagnetic"}, "notes_on_the_results": {"notes": ["With 1% less and more volume (steps of 0.01 in ln V), and the shape and atoms relaxed, in the same magnetic order, the pressure changes by +0.83 and −0.80 GPa, which is a bulk modulus of 81.7 GPa. Each 1% of volume changes a by 0.25%, b by 0.33% and c by 0.33%, and the angles too.", "The r²SCAN gap changes by +17 meV when squeezed and by −18 meV when stretched, so dE/d ln V is −1.77 eV and dE/dP is 21.7 meV per GPa.", "The least direct gap changes by +3 meV when squeezed and by −21 meV when stretched. Those make no single slope. The squeezed side alone gives a dE/d ln V of −0.28 eV and the stretched side −2.12, and neither counts as a result.", "The integral of the spin density's size, which is 0.18 μB per atom, changes by −1.55% when squeezed and by +1.48% when stretched, so d ln m/d ln V is 1.52."]}, "run_times": {"this_property": ["r²SCAN relaxation in a fixed cell, 11 runs (24 atoms, 120 k-points, spin-polarised): from 52 s (2 steps) to 2.3 min (5 steps) on 16 vCPUs (AMD EPYC), summing to 15 min.", "r²SCAN single point with band energies, 3 runs (24 atoms, 120 k-points, bands at 81 k-points, spin-polarised): 54 to 78 s each on 16 vCPUs (AMD EPYC), summing to 3.1 min.", "Together these used 4.8 vCPU-hours."]}}